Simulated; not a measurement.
{"formula": "Co(HSeO3)2·2H2O", "space_group": "P2_1/c", "property": "relaxed structure and formation energy", "method": {"name": "r²SCAN+U+rVV10 (U = 2.3 eV on Co)", "program": "dft", "known_error": "On oxides and halides with a U in our tests, it missed measured formation enthalpies by 0.03 eV per atom and volumes by 2% on average. Its competing phases and elements may have used one too. Put on one zero, their energies agreed within 0.13 meV per atom in nine of ten, but about one magnetic run in fifty ended in another state."}, "notes": ["The hull is built from a list of measured and predicted phases of these elements, in the same method. Most of those were relaxed by a learned potential and then loosely by DFT, which in a few left the potential's cell as it was.", "The energies of the metals with a U, and of O₂, F₂ and Cl₂, each have a shift that is fitted to measured formation enthalpies.", "The formation energy leaves out zero-point energy, which matters with so much hydrogen.", "A label such as H1 counts that element's sites, in the structure's order.", "The formation energy is relative to Co's fitted energy, H₂ molecules, trigonal Se and O₂'s fitted energy.", "Our list of phases has no other structure of this formula, so none was compared.", "In our tests on oxides, the gap in r²SCAN with a U missed measured ones by 0.5 eV on average, and was about as often too wide as too narrow.", "r²SCAN+U+rVV10 can choose the wrong magnetic order, or give one to a crystal that really has none."], "caution": "Some of these results are doubtful; see the notes after them.", "structure": {"cell": {"a": 7.067, "b": 6.795, "c": 8.318, "beta": 120.32}, "sites": [["Co", "2a", 0, 0, 0], ["H", "4e", 0.1178, 0.2149, 0.3746], ["H", "4e", 0.2089, 0.161, 0.5853], ["H", "4e", 0.5051, 0.0287, 0.2371], ["Se", "4e", 0.333, 0.7355, 0.39], ["O", "4e", 0.0795, 0.6794, 0.3447], ["O", "4e", 0.2008, 0.2324, 0.0034], ["O", "4e", 0.2896, 0.5669, 0.7545], ["O", "4e", 0.3451, 0.5452, 0.2441]], "relaxed_in": "r²SCAN+U+rVV10 (U = 2.3 eV on Co)", "before_relaxation": {"source": "a calculated one from the Materials Project", "space_group": "P2_1/c", "cell": {"a": 7.216, "b": 7.005, "c": 8.455, "beta": 118.54}, "sites": [["Co", "2a", 0, 0, 0], ["H", "4e", 0.1102, 0.2054, 0.3858], ["H", "4e", 0.2137, 0.1693, 0.5978], ["H", "4e", 0.4949, 0.0295, 0.2358], ["Se", "4e", 0.3238, 0.7314, 0.3772], ["O", "4e", 0.0768, 0.6652, 0.334], ["O", "4e", 0.1936, 0.233, 0.0057], ["O", "4e", 0.2779, 0.5756, 0.7404], ["O", "4e", 0.3551, 0.5427, 0.2412]]}}, "values": {"formation_energy_eV_per_atom": -1.052, "energy_above_hull_meV_per_atom": 0, "band_gap_eV": 3.49, "gap_is_direct": true, "least_direct_gap_eV": 3.49, "density_g_per_cm3": 3.38, "volume_Å3_per_atom": 10.14, "magnetic_order": "ferromagnetic", "kind_of_order_is_decided_in_this_method": false, "net_moment_μB_per_formula_unit": 3.0, "dimensions_of_bonding": 2, "is_polar": false, "nearest_neighbours_Å": {"H–O": 0.98, "Se–O": 1.68, "Co–O": 2.05}, "neighbours": {"Co": "6 O (2 at 2.05, 2 at 2.11 and 2 at 2.12 Å) [CoO₆ octahedron, angles 81 to 99°]", "H1 and H3": "1 O at 0.99 Å, facing 1 O at 1.66 to 1.73 Å (O–H···O 160 to 161°)", "H2": "1 O at 0.98 Å, facing 1 O at 1.83 Å (O–H···O 154°)", "Se": "3 O (2 at 1.68 and 1 at 1.81 Å) [SeO₃ trigonal pyramid]", "O1": "1 H at 1.66 Å (bonded to another atom), 1 Se at 1.68 Å and 1 Co at 2.05 Å (Se–O–Co 126°)", "O2": "2 H at 0.98 and 0.99 Å (106° apart) and 1 Co at 2.11 Å", "O3": "1 Se at 1.68 Å and 1 Co at 2.12 Å (Se–O–Co 127°)", "O4": "1 H at 0.99 Å and 1 Se at 1.81 Å"}, "lowest_mixture_of_other_formulas": [{"formula": "CoSeO3·2H2O", "space_group": "P2_1/c", "share_of_atoms": 0.647, "formation_energy_eV_per_atom": -1.101, "structure_is_from": "the Materials Project"}, {"formula": "H2SeO3", "space_group": "P2_12_12_1", "share_of_atoms": 0.353, "formation_energy_eV_per_atom": -0.945, "structure_is_from": "the Materials Project"}], "energy_above_that_mixture_meV_per_atom": -6}, "notes_on_the_results": {"notes": ["DFT reaches this structure both by itself and after a learned potential has taken the relaxation's first steps. No distortion of lower symmetry was looked for, except any that an order of spins or orbitals brings, so the crystal may be unstable against one.", "Another state ties with parallel spins, which are shown by convention.", "Through its 6 O, Co shares corners with 4 Se. Through its 3 O, Se shares corners with 2 Co.", "The strongest bonds, judged by their lengths, form layers, and the shortest contact between those is H–O at 1.73 Å. Between atoms other than H it is O–O at 2.69 Å.", "The relaxed crystal is itself among the listed phases, one from the Materials Project, and the Materials Project or the COD lists a sample in its space group.", "The magnetic order is undecided, since the lowest states are too close to rank with confidence.", "The gap depends on the order: in r²SCAN+U+rVV10 and on the same k-points, another state, with opposed spins and no net moment, has a gap that is 0.17 eV wider.", "Occupations of the d shells' natural orbitals, out of 1 for each spin, with U = 2.3 eV on Co: Co, majority 1.00 × 3, 0.99 × 2 and minority 0.99 × 2, 0.11, 0.10, 0.03.", "The electrons with a U may settle in several states, and this is the lowest that a search found in this cell.", "The band gap is direct, at Γ. Both edges of the gap belong to the minority spin."]}, "run_times": {"relaxation_and_ground_state": ["The learned potential PET-OMat, first guess at the structure, which DFT may not use (34 atoms): 16 s on 4 vCPUs (AMD EPYC).", "r²SCAN+U+rVV10 single point, 20 runs: from 7 s (34 atoms, 30 k-points, light settings) to 29 s (68 atoms, 18 k-points, spin-polarised, light settings) on 16 vCPUs (AMD EPYC), summing to 5.7 min.", "r²SCAN+U+rVV10 search for the lowest filling of the orbitals, 3 runs (34 atoms, spin-polarised, light settings): from 55 s (8 k-points) to 5.0 min (6 k-points) on 4 vCPUs (AMD EPYC), summing to 10 min.", "r²SCAN+U+rVV10 relaxation, 5 runs (spin-polarised): from 29 s (34 atoms, 3×3×3 k-mesh, 8 steps) to 65 s (68 atoms, 60 k-points, 2 steps) on 16 vCPUs, summing to 3.7 min.", "r²SCAN+U+rVV10 single point with band energies, 2 runs (34 atoms, 120 k-points, spin-polarised): 26 s (bands at 5 k-points) and 46 s (bands at 85 k-points) on 16 vCPUs (AMD EPYC).", "Together these used 3.5 vCPU-hours."]}}